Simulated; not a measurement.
{"formula": "Sr4Th3PuN8", "space_group": "R-3m", "property": "band gap", "method": {"name": "HSE06, without phonons or spin–orbit coupling", "program": "dft", "known_error": "We have no test on such magnets, and in our tests on four magnetic dioxides of actinides HSE06 missed the measured gap by 0.3 eV on average."}, "notes": ["Whether the gap is direct is left open, since the calculated cell is nearly 4 copies of a smaller one, whose bands it folds together.", "Spin–orbit coupling, which is left out, splits a partly filled f shell, and may change this gap markedly.", "The remaining notes are on the crystal's structure and ground state.", "A partly filled 5f shell has several states in r²SCAN, and a calculation can end in one that is up to 0.1 eV per atom above the lowest, with another gap and another ranking of the magnetic orders.", "r²SCAN puts the filled 5f levels of plutonium too high and the empty ones too low, so the real gap may be much wider than r²SCAN's.", "r²SCAN can choose the wrong magnetic order, or give one to a crystal that really has none."], "caution": "The crystal's structure or ground state is in some doubt; see the notes after the results.", "structure": {"cell": {"a": 7.382, "c": 18.185}, "sites": [["Sr", "3a", 0, 0, 0], ["Sr", "9e", 0.5, 0, 0], ["Th", "9d", 0.5, 0, 0.5], ["Pu", "3b", 0, 0, 0.5], ["N", "6c", 0, 0, 0.2369], ["N", "18h", 0.1635, 0.8365, 0.5695]], "relaxed_in": "r²SCAN", "starting_structure": "a calculated one from the Alexandria database"}, "values": {"band_gap_eV": 1.32, "gap_type": null, "least_direct_gap_eV": null, "band_gap_with_spin_orbit_eV": null}, "ground_state": {"method": "r²SCAN", "program": "dft", "energy_above_hull_meV_per_atom": 18, "band_gap_eV": 0.63, "band_gap_with_spin_orbit_eV": 0.48, "magnetic_order": "ferromagnetic", "kind_of_order_is_decided_in_this_method": false}, "notes_on_the_results": {"notes": ["HSE06 with spin–orbit coupling isn't set up here for magnets. The change that the coupling makes in r²SCAN would leave a gap of 1.17 eV, but what it does to this partly filled shell there needn't hold in HSE06.", "The remaining notes are on the crystal's structure and ground state.", "The ground state's moments on plutonium are the spins alone, without the orbital moments that spin–orbit coupling brings. The real moments on plutonium, and their order, may be quite different, or they may vanish.", "The magnetic order is undecided, since the lowest states are too close to rank with confidence.", "The gap depends on the order: in r²SCAN and on the same k-points, another state, with opposed spins and no net moment, has a gap that is 0.18 eV wider.", "A distortion to a lower symmetry shifts atoms by up to 0.04 Å, which is averaged out in the structure that is given."]}, "run_times": {"this_property": ["HSE06 single point with band energies, 2 runs (16 atoms, 3×3×3 k-mesh, bands at 5 k-points, spin-polarised): 9.3 to 12 min each on 16 vCPUs (Intel Xeon).", "PBEsol+U single point, 2 runs (16 atoms, 2×2×2 k-mesh, spin-polarised): 18 to 29 s each on 4 vCPUs (Intel Xeon).", "PBEsol+U search for the lowest filling of the orbitals (16 atoms, 2×2×2 k-mesh, spin-polarised, light settings): 2.4 min on 4 vCPUs (Intel Xeon).", "Together these used 5.9 vCPU-hours."]}}